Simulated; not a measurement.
{"formula": "Na2S·5H2O", "space_group": "Cmcm", "property": "relaxed structure and formation energy", "method": {"name": "r²SCAN+rVV10", "program": "dft", "known_error": "On layered crystals in our tests, it missed measured formation enthalpies by 0.08 eV per atom and volumes by 1.9% on average. Its competing phases and elements may have used one too. Put on one zero, their energies agreed within 0.13 meV per atom in nine of ten, but about one magnetic run in fifty ended in another state."}, "notes": ["A learned potential took the relaxation's first steps, and DFT finished it. No distortion of lower symmetry was looked for, except any that an order of spins or orbitals brings, so the crystal may be unstable against one.", "The hull is built from a list of measured and predicted phases of these elements, in the same method. Most of those were relaxed by a learned potential and then loosely by DFT, which in a few left the potential's cell as it was.", "The formation energy leaves out zero-point energy, which matters with so much hydrogen.", "A label such as Na1 counts that element's sites, in the structure's order.", "Our list of phases has no other structure of this formula, so none was compared.", "The gap in r²SCAN+rVV10 is typically 20 to 30% too narrow, by our tests."], "structure": {"cell": {"a": 6.375, "b": 12.357, "c": 8.562}, "sites": [["Na", "4a", 0, 0, 0], ["Na", "4c", 0, 0.4546, 0.25], ["O", "4c", 0, 0.0919, 0.25], ["O", "16h", 0.2404, 0.3774, 0.074], ["H", "8g", 0.1237, 0.1386, 0.25], ["H", "16h", 0.1725, 0.3512, 0.5218], ["H", "16h", 0.1863, 0.1848, 0.6206], ["S", "4c", 0, 0.6867, 0.25]], "relaxed_in": "r²SCAN+rVV10", "before_relaxation": {"source": "a measured one from the Crystallography Open Database", "space_group": "Cmcm", "cell": {"a": 6.476, "b": 12.536, "c": 8.686}, "sites": [["Na", "4a", 0, 0, 0], ["Na", "4c", 0, 0.4569, 0.25], ["O", "4c", 0, 0.0927, 0.25], ["O", "16h", 0.2402, 0.3781, 0.0736], ["H", "8g", 0.1211, 0.1369, 0.25], ["H", "16h", 0.1675, 0.3524, 0.5154], ["H", "16h", 0.1938, 0.1827, 0.6193], ["S", "4c", 0, 0.6871, 0.25]]}}, "values": {"formation_energy_eV_per_atom": -1.134, "energy_above_hull_meV_per_atom": 0, "cohesive_energy_eV_per_atom": 3.52, "band_gap_eV": 3.95, "gap_is_direct": true, "least_direct_gap_eV": 3.95, "density_g_per_cm3": 1.66, "volume_Å3_per_atom": 9.37, "magnetic_order": "none", "dimensions_of_bonding": 2, "is_polar": false, "nearest_neighbours_Å": {"O–H": 0.98, "H–S": 2.27, "Na–O": 2.33}, "neighbours": {"Na1": "6 O (4 at 2.33 and 2 at 2.42 Å) [NaO₆ octahedron, angles 86 to 94°]", "Na2": "4 O at 2.35 Å and 1 S at 2.87 Å [NaO₄S square pyramid]", "O1 and O2": "2 H at 0.98 Å (107 to 108° apart) and 2 Na at 2.33 to 2.42 Å (Na–O–Na 112 to 124°)", "H1, H2 and H3": "1 O at 0.98 Å, facing 1 S at 2.27 to 2.47 Å (O–H···S 158 to 173°)", "S": "8 H (4 at 2.27 and 4 at 2.29 Å) (bonded to other atoms) and 1 Na at 2.87 Å"}, "shortest_distances_of_other_pairs_Å": {"Na–Na": 3.88}, "lowest_mixture_of_other_formulas": [{"formula": "Na2S·9H2O", "space_group": "P4_322", "share_of_atoms": 0.926, "formation_energy_eV_per_atom": -1.112}, {"formula": "Na2S", "space_group": "Fm-3m", "share_of_atoms": 0.074, "formation_energy_eV_per_atom": -1.271, "structure_is_from": "the Materials Project"}], "energy_above_that_mixture_meV_per_atom": -10}, "measured": ["Measured at an unlisted temperature: a = 6.476 Å, b = 12.536 Å and c = 8.686 Å (Journal of the Chemical Society. Dalton Transactions, Inorganic Chemistry, page 1275, 1984; COD 4031473). The relaxed volume is 4.3% smaller. In the measured cell, the relaxed fractional coordinates put every atom within 0.07 Å of its measured place.", "Measured: density 1.58 g/cm³ (orthorhombic, 298 K).", "Measured: formation enthalpy -452.7 kcal/mol for Na2S(H2O)5 (298 K).", "Measured: formation enthalpy -453.8 kcal/mol for Na2S(H2O)5.", "Measured: formation enthalpy -452.7 kcal/mol for Na2S(H2O)5, or -1.091 eV/atom (298 K).", "Measured: volume 9.79 Å³/atom (diffraction)."], "notes_on_the_results": {"notes": ["Through its 6 O, Na1 shares corners with 6 Na (Na–O–Na 112 to 124°). Through its 4 O and 1 S, Na2 shares corners with 4 Na (Na–O–Na 112°).", "The strongest bonds, judged by their lengths, form layers, and the shortest contact between those is H–H at 2.22 Å. Between atoms other than H it is O–S at 3.25 Å.", "The formation energy is relative to bcc Na, O₂ molecules, H₂ molecules and orthorhombic S₈.", "The relaxed crystal is itself among the listed phases, one from the Materials Project, and the Materials Project or the COD lists a sample in its space group.", "No moments survive from a start with parallel spins.", "The band gap is direct, at Γ."]}, "run_times": {"relaxation_and_ground_state": ["The learned potential PET-MAD, first guess at the structure, which DFT may not use (36 atoms): 14 s on 4 vCPUs (AMD EPYC).", "r²SCAN+rVV10 single point (36 atoms, 36 k-points, spin-polarised): 6 s on 16 vCPUs (AMD EPYC).", "r²SCAN+rVV10 relaxation, 2 runs (36 atoms): 12 s (144 k-points, 2 steps) and 14 s (36 k-points, 8 steps) on 16 vCPUs (AMD EPYC).", "r²SCAN+rVV10 single point with band energies, 2 runs (36 atoms, 36 k-points): 6 s (bands at 8 k-points) and 9 s (bands at 48 k-points) on 16 vCPUs (AMD EPYC).", "Together these used 13 vCPU-minutes."]}}